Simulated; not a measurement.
{"formula": "EuMgRh", "space_group": "P-62m", "property": "relaxed structure and formation energy", "method": {"name": "r²SCAN", "program": "dft", "known_error": "On alloys and other crystals with few anions or none in our tests, it missed measured formation enthalpies by 0.05 eV per atom and volumes by 1.5% on average. Its competing phases and elements may have used any of our builds. Put on one zero, their energies agreed within 0.13 meV per atom in nine of ten, but about one magnetic run in fifty ended in another state."}, "notes": ["A learned potential took the relaxation's first steps, and DFT finished it. No distortion of lower symmetry was looked for, except any that an order of spins or orbitals brings, so the crystal may be unstable against one.", "The hull is built from a list of measured and predicted phases of these elements, in the same method. Most of those were relaxed by a learned potential and then loosely by DFT, which in a few left the potential's cell as it was.", "In our tests the cohesive energies of 22 transition metals missed by 0.4 eV per atom on average, and a compound carries its elements' errors in proportion.", "The states at the Fermi level are averaged over about 0.1 eV.", "A label such as Rh1 counts that element's sites, in the structure's order.", "r²SCAN puts Eu's filled 4f levels too high, which narrows the gap of a compound of divalent Eu or closes it, and its volume can be 5% too small. It also binds trivalent Eu too weakly, by about 0.6 eV for each Eu atom beyond its usual error, in our test against measurement.", "r²SCAN can choose the wrong magnetic order in a metal."], "values": {"formation_energy_eV_per_atom": -0.437, "energy_above_hull_meV_per_atom": 13, "cohesive_energy_eV_per_atom": 3.55, "band_gap_eV": 0.0, "states_at_fermi_level_per_eV_per_atom": 1.09, "unenhanced_sommerfeld_coefficient_mJ_per_K2_per_mol_of_atoms": 2.57, "density_g_per_cm3": 7.11, "volume_Å3_per_atom": 21.72, "magnetic_order": "ferromagnetic", "kind_of_order_is_decided_in_this_method": true, "net_moment_μB_per_formula_unit": 6.95, "dimensions_of_bonding": 3, "is_polar": false, "nearest_neighbours_Å": {"Mg–Rh": 2.76, "Eu–Rh": 3.04}, "neighbours": {"Eu": "5 Rh (1 at 3.04 and 4 at 3.05 Å), 6 Mg (2 at 3.27 and 4 at 3.40 Å) and 4 Eu at 3.78 Å", "Mg": "4 Rh (2 at 2.76 and 2 at 2.82 Å), 2 Mg at 3.03 Å and 6 Eu (2 at 3.27 and 4 at 3.40 Å)", "Rh1": "6 Mg at 2.76 Å and 3 Eu at 3.04 Å", "Rh2": "3 Mg at 2.82 Å and 6 Eu at 3.05 Å"}, "lowest_mixture_of_other_formulas": [{"formula": "Eu2MgRh2", "space_group": "Immm", "share_of_atoms": 0.556, "formation_energy_eV_per_atom": -0.473, "structure_is_from": "Alexandria"}, {"formula": "EuMg2Rh", "space_group": "Cmcm", "share_of_atoms": 0.444, "formation_energy_eV_per_atom": -0.383, "structure_is_from": "Alexandria"}], "energy_above_that_mixture_meV_per_atom": -4}, "structure": {"cell": {"a": 7.272, "c": 4.269}, "sites": [["Eu", "3f", 0.4183, 0, 0], ["Mg", "3g", 0.7598, 0, 0.5], ["Rh", "1a", 0, 0, 0], ["Rh", "2d", "1/3", "2/3", 0.5]], "relaxed_in": "r²SCAN", "before_relaxation": {"source": "a calculated one from the Alexandria database", "space_group": "P-62m", "cell": {"a": 7.279, "c": 4.328}, "sites": [["Eu", "3f", 0.4182, 0, 0], ["Mg", "3g", 0.7595, 0, 0.5], ["Rh", "1a", 0, 0, 0], ["Rh", "2d", "1/3", "2/3", 0.5]]}}, "notes_on_the_results": {"notes": ["The formation energy is relative to distorted bcc Eu (antiferromagnetic in r²SCAN), hcp Mg and fcc Rh.", "The crystal lies 13 meV per atom above another structure of this formula, one built by analogy with a form of PrMgRh, in space group Pnma. That structure has a formation energy of −0.451 eV per atom and 21.7 Å³ per atom, and is listed with 12 atoms in its primitive cell. On its own mesh of k-points, that structure's gap is zero in r²SCAN.", "The relaxed crystal is itself among the listed phases, one built by analogy with a form of CeMgRh."]}, "run_times": {"relaxation_and_ground_state": ["The learned potential PET-OMat, first guess at the structure, which DFT may not use (9 atoms): 6 s on 4 vCPUs (Intel Xeon).", "r²SCAN single point, 6 runs (spin-polarised): from 23 s (9 atoms, 200 k-points, light settings) to 1.8 min (9 atoms, 588 k-points) on 4 vCPUs (Intel Xeon), summing to 4.6 min.", "r²SCAN single point, 7 runs (spin-polarised): from 25 s (18 atoms, 100 k-points, light settings) to 69 s (18 atoms, 294 k-points) on 16 vCPUs (Intel Xeon), summing to 5.1 min.", "r²SCAN relaxation (9 atoms, 225 k-points, spin-polarised, 4 steps): 13 s on 16 vCPUs (Intel Xeon).", "r²SCAN single point with band energies (9 atoms, 588 k-points, bands at 116 k-points, spin-polarised): 33 s on 16 vCPUs (Intel Xeon).", "Together these used 1.9 vCPU-hours."]}}